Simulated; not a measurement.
{"formula": "Sr3Mg2Cu2As4", "space_group": "P-3m1", "property": "self-trapping of a carrier as a small polaron", "of": {"carrier": "electron"}, "method": {"name": "r²SCAN supercell at one k-point, searched from several distortions in PBEsol, with the carrier's self-interaction avoided by taking its energy from an orbital of the distorted, neutral cell and its forces from a run with a twentieth of it", "program": "VASP 6.6.1, with our DFT code for the permittivities", "known_error": "In 34 cases in oxides and halides, of which only three were free holes, it agreed with measurement on whether a carrier traps itself."}, "notes": ["A starting distortion around a single atom was calculated for Sr and Cu, and for no other element.", "Only a few of the crystal's bonds and sites were distorted, so a trap elsewhere isn't ruled out."], "values": {"trapping_energy_eV": 0.0}, "structure": {"cell": {"a": 4.317, "c": 15.979}, "sites": [["Sr", "1a", 0, 0, 0], ["Sr", "2c", 0, 0, 0.265], ["Mg", "2d", "1/3", "2/3", 0.4405], ["Cu", "2d", "1/3", "2/3", 0.867], ["As", "2d", "1/3", "2/3", 0.1325], ["As", "2d", "1/3", "2/3", 0.6113]], "relaxed_in": "r²SCAN", "starting_structure": "a calculated one from the Alexandria database"}, "ground_state": {"method": "r²SCAN", "program": "our DFT code", "energy_above_hull_meV_per_atom": 7, "magnetic_order": "none"}, "notes_on_the_results": {"notes": ["The supercell has 77 atoms, and its images lie 11.4 Å apart. In that cell, at one mean-value k-point, away from Γ, VASP relaxed four starting distortions with PBEsol, in which none bound the electron, and then the likeliest of them with r²SCAN. In r²SCAN, at that k-point, the undistorted cell's lowest empty orbital is 53% on Sr, 35% on Cu and 12% on As, counting only what lies within spheres about the atoms, which would miss much of it if it is s-like.", "No self-trapped electron was found. From the likeliest starting structure it spread too far to count as localised in both functionals, even when the forces that it exerts on the atoms were artificially increased. So the trapping energy is given as 0. A large polaron, wider than the cell, isn't ruled out.", "The remaining notes are on the crystal's structure and ground state.", "At its size, the gap in r²SCAN is typically 20 to 40% too narrow, by our tests, and can be under half the real one."]}, "run_times": {"this_property": ["Our DFT code, r²SCAN single point (11 atoms, 54 k-points): 9 s on 4 vCPUs (AMD EPYC).", "Our DFT code, r²SCAN DFPT Γ-point phonons, permittivity and Born charges with their ground state (11 atoms, 98 k-points, 242-point k-mesh for the density and further k-points of its own for the field's response): 2.4 min on 16 vCPUs (AMD EPYC)."]}}